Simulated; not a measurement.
{"formula": "TiV2Se4", "space_group": "C2/m", "property": "lattice thermal conductivity", "of": {"temperature_K": 300}, "method": {"name": "the phonons' Boltzmann equation with three-phonon, four-phonon and isotope scattering but none by electrons or spins, and wave-like tunnelling between branches, on forces from r²SCAN", "program": "The DFT code, phono3py 4.13 and FourPhonon 1.3, with our own scripts for the force constants", "known_error": "In our test of r²SCAN near 300 K on 44 crystals that are bonded in three dimensions, it lay typically 13% above single crystals' measured values and 50% above polycrystals', and one in ten was off by a factor of 2. None of those was a metal or a magnet, or held hydrogen."}, "notes": ["The crystal is taken as perfectly ordered, and any mixing of its elements on one kind of site, as in a solid solution, would usually lower the conductivity, and greatly if their masses differ widely.", "The conductivity is a mean over directions, for the perfect lattice as it is at 0 K, whether or not that survives to this temperature.", "The force constants were fitted to the forces in 206 randomly displaced supercells, without the long-range forces of Born charges, which need a gap.", "The forces are those of the antiferromagnetic state that was calculated, at 0 K. Heat that the spins carry is left out, and so is their scattering of phonons. That scattering would lower the lattice's part, above all where the spins are disordered.", "In r²SCAN the crystal has no gap, or one of under 0.1 eV. Heat that electrons carry, which is most of a good metal's, is left out, and so is their scattering of phonons. In our test, InAs, InSb and black phosphorus, whose calculated gaps are under 0.1 eV, came within 13% of their measured conductivities. Cu, TiC and θ-TaN came within 15% of the lattice's part in published calculations that have that scattering, but W was 4 times as high. Al was about 2 to 3.5 times as high as published even without it. TiN, HfN, TaC and NbC, which were checked for their high values, were 4 to 9 times as high as published lattice parts.", "The strongest bonds set the cubic forces' share, which says little of a loosely held atom.", "The carriers' medians are weighted by the heat that each mode carries, and that of the free path needn't be the product of the other two. These medians follow whichever modes still carry the heat, so more scattering can raise them.", "Branches are counted from the lowest at each wavevector.", "The phonons' mesh has 1,530 wavevectors, and a listed mode's share of the heat is that of all its equivalent wavevectors together. The modes nearest Γ also stand for the longer waves that the mesh misses, so their shares, and those of the lowest frequencies, depend on the mesh.", "Tunnelling between branches is in the conductivity, and is left out of the shares of the heat and of the medians.", "An element's sites are numbered in the order in which the structure lists them.", "The heat capacity and the diffusivity too are the vibrations' alone.", "The supercells' electrons are smeared by 0.2 eV, which weakens any anomaly that comes from the Fermi surface.", "Wavevectors q are in the reciprocal axes of the conventional cell.", "The remaining notes are on the crystal's structure and ground state.", "r²SCAN can choose the wrong magnetic order, or give one to a crystal that really has none."], "caution": "The crystal's structure or ground state is in some doubt; see the notes after the results.", "structure": {"cell": {"a": 13.368, "b": 3.697, "c": 6.417, "beta": 118.92}, "sites": [["Ti", "2a", 0, 0, 0], ["V", "4i", 0.2549, 0, 0.2817], ["Se", "4i", 0.117, 0, 0.4508], ["Se", "4i", 0.3694, 0, 0.0324]], "relaxed_in": "r²SCAN", "starting_structure": "a calculated one from the Alexandria database"}, "values": {"conductivity_W_per_m_K": 5.8, "conductivity_by_axis_W_per_m_K": {"a": 5.0, "b": 6.7, "c": 4.5}, "principal_conductivities_W_per_m_K": [4.1, 6.5, 6.7], "isotopically_pure_conductivity_W_per_m_K": 5.9, "conductivity_in_100_nm_grains_W_per_m_K": 4.0, "conductivity_by_axis_within_one_100_nm_grain_W_per_m_K": {"a": 3.4, "b": 4.9, "c": 3.0}, "frequency_below_which_heat_is_carried_in_100_nm_grains_cm-1": {"50%": 73, "90%": 153}, "percent_of_heat_by_the_lowest_three_branches_in_100_nm_grains": 73, "lattice_thermal_diffusivity_mm2_per_s": 3.0, "isochoric_heat_capacity_MJ_per_m3_K": 1.96, "heat_carriers": {"median_free_path_nm": 33, "median_speed_km_per_s": 2.5, "median_lifetime_ps": 12, "percent_of_heat_capacity_that_carries_half_the_heat": 1.7}, "frequency_below_which_heat_is_carried_cm-1": {"50%": 61, "90%": 135}, "percent_of_heat_by_frequency_cm-1": {"0 to 20": 7, "20 to 40": 23, "40 to 60": 18, "60 to 80": 21, "80 to 100": 12, "100 to 120": 6, "120 to 140": 4, "140 to 160": 3, "160 to 180": 3, "over 180": 4}, "percent_of_heat_by_branch": {"1": 30, "2": 24, "3": 27, "4": 3, "5": 3, "6": 3, "7 to 21": 11}, "modes_that_carry_the_most_heat": [{"branch": 3, "at": "q = (1/5, 0, 0)", "equivalent_wavevectors": 2, "frequency_cm-1": 27, "speed_km_per_s": 4.8, "lifetime_ps": 83, "percent_of_heat": 2.3}, {"branch": 3, "at": "q = (0, 1/17, 0)", "equivalent_wavevectors": 2, "frequency_cm-1": 24, "speed_km_per_s": 4.5, "lifetime_ps": 84, "percent_of_heat": 2.0}, {"branch": 3, "at": "q = (1/45, 0, −1/9)", "equivalent_wavevectors": 2, "frequency_cm-1": 30, "speed_km_per_s": 5.0, "lifetime_ps": 55, "percent_of_heat": 1.8}, {"branch": 3, "at": "q = (1/45, 1/17, −1/9)", "equivalent_wavevectors": 4, "frequency_cm-1": 42, "speed_km_per_s": 5.1, "lifetime_ps": 25, "percent_of_heat": 1.4}, {"branch": 1, "at": "q = (1/5, 1/17, 0)", "equivalent_wavevectors": 4, "frequency_cm-1": 19, "speed_km_per_s": 2.4, "lifetime_ps": 110, "percent_of_heat": 1.3}, {"branch": 1, "at": "q = (2/9, 0, −1/9)", "equivalent_wavevectors": 2, "frequency_cm-1": 15, "speed_km_per_s": 2.5, "lifetime_ps": 160, "percent_of_heat": 1.3}, {"branch": 3, "at": "q = (1/5, 1/17, 0)", "equivalent_wavevectors": 4, "frequency_cm-1": 40, "speed_km_per_s": 5.1, "lifetime_ps": 18, "percent_of_heat": 1.0}, {"branch": 3, "at": "q = (2/9, 1/17, −1/9)", "equivalent_wavevectors": 4, "frequency_cm-1": 38, "speed_km_per_s": 4.3, "lifetime_ps": 24, "percent_of_heat": 1.0}], "heat_capacity_weighted_anharmonic_linewidth_percent_of_frequency": 1.1, "cubic_forces_at_classical_thermal_displacements_percent_of_harmonic": 18, "four_phonon_percent_of_heat_carrying_phonons_scattering": 5, "tunnelling_percent_of_conductivity": 2}, "ground_state": {"method": "r²SCAN", "program": "dft", "energy_above_hull_meV_per_atom": 28, "magnetic_order": "antiferromagnetic"}, "notes_on_the_results": {"notes": ["The direction of the lowest principal value lies 24° from c.", "The conductivity would be 5% higher without four-phonon scattering, and unchanged in the relaxation-time approximation.", "Our own correction for the longest sound waves, which phono3py's mesh samples poorly, gives 9% of the conductivity.", "The grains' walls are taken to scatter every phonon. The conductivity in grains includes 0.14 W/(m K) of tunnelling, which was calculated again with the walls' scattering added to the modes' widths. The values by axis within one grain include tunnelling.", "By the fitted force constants, the lowest optical mode at Γ is 98 cm⁻¹, with 76% of its kinetic energy on Se (48% on Se2 and 27% on Se1) and 24% on V; and the lowest mode of the waves that double the cell, at q = (1, 0, 1/2), is 47 cm⁻¹, with 68% of its kinetic energy on Se (38% on Se1 and 30% on Se2) and 23% on V. A mode can be low because its atoms are heavy, so these shares needn't show which atom is held most loosely.", "A separate calculation of its harmonic spectrum, by frozen waves, found no imaginary mode at its own wavevectors.", "The remaining notes are on the crystal's structure and ground state.", "Against the structure on which the magnetic orders were first compared, the lowest one's relaxation strains the crystal by up to 3.5% and shifts atoms by up to 0.12 Å.", "Calculated moments can open a gap as narrow as this crystal's in one that is really a metal, as r²SCAN's do in TaSe₂, though a real gap may also be wider."]}, "run_times": {"this_property": ["Drawing of randomly displaced supercells: 2 s on 4 vCPUs (AMD EPYC).", "r²SCAN single point, 210 runs (spin-polarised): from 21 s (21 atoms, 48 k-points) to 3.3 min (35 atoms, 42 k-points) on 16 vCPUs (AMD EPYC), summing to 3.4 h.", "phono3py and FourPhonon, phonon Boltzmann transport with three-phonon scattering and randomly sampled four-phonon processes, after a fit of force constants to given forces (7 atoms, 1,530 three-phonon q-points): 5.8 min on 16 vCPUs (AMD EPYC).", "Together these used 55 vCPU-hours."]}}